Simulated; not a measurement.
{"formula": "Cs4Ge(P2Se6)2", "space_group": "Pca2_1", "property": "the gap and the moments in a hybrid functional", "method": {"name": "a hybrid functional, starting from the crystal as relaxed in r²SCAN+rVV10", "program": "dft", "settings": {"hybrid": "PBE0"}, "run_in": "PBE0", "as_run": ["The DFT code calculated the crystal as relaxed in r²SCAN+rVV10, with no atom moved, in PBE0, which has 25% exact exchange at every range, with the rest of exchange and correlation from PBE."], "in_general": "Bands and any moments are made self-consistent in the hybrid from the ground state's magnetic order, with atoms held and without spin–orbit coupling. The less a crystal screens, the more exact exchange it needs. In our tests against 125 nonmagnetic solids' measured gaps, HSE06 was mostly nearer where PBE0 gave under 5 eV, which averaged 0.5 too wide. PBE0 was nearer above. Beyond 6.5 eV both fell short. The DFT code gives the levels and the moments, and our own scripts find the band edges among them."}, "notes": ["The DFT code calculated the crystal as relaxed in r²SCAN+rVV10, with no atom moved, in PBE0, which has 25% exact exchange at every range, with the rest of exchange and correlation from PBE."], "values": {"band_gap_by_PBE0_in_eV": 2.82}, "structure": {"cell": {"a": 14.257, "b": 7.589, "c": 24.61}, "sites": [["Cs", "4a", 0.035, 0.2347, 0], ["Cs", "4a", 0.124, 0.27, 0.3919], ["Cs", "4a", 0.1737, 0.6828, 0.1259], ["Cs", "4a", 0.1797, 0.7176, 0.7652], ["Ge", "4a", 0.0774, 0.1681, 0.6917], ["P", "4a", 0.0466, 0.726, 0.3038], ["P", "4a", 0.1002, 0.2267, 0.8372], ["P", "4a", 0.1074, 0.3346, 0.5562], ["P", "4a", 0.2069, 0.1105, 0.5766], ["Se", "4a", 0.0169, 0.7556, 0.0162], ["Se", "4a", 0.0557, 0.945, 0.2386], ["Se", "4a", 0.0591, 0.4791, 0.2613], ["Se", "4a", 0.0697, 0.4389, 0.6422], ["Se", "4a", 0.1041, 0.9384, 0.6283], ["Se", "4a", 0.1053, 0.9788, 0.8778], ["Se", "4a", 0.1347, 0.458, 0.8826], ["Se", "4a", 0.1408, 0.7798, 0.3685], ["Se", "4a", 0.1821, 0.1958, 0.1292], ["Se", "4a", 0.1889, 0.5322, 0.5166], ["Se", "4a", 0.1941, 0.2216, 0.759], ["Se", "4a", 0.2391, 0.9835, 0.5023]], "relaxed_in": "r²SCAN+rVV10", "starting_structure": "a measured one from the Crystallography Open Database"}, "notes_on_the_results": {"notes": ["Band gap (PBE0): 2.82 eV, direct, at Γ. r²SCAN+rVV10's own gap is 1.56 eV, and direct."]}, "run_times": {"this_calculation": ["PBE0 single point with band energies (84 atoms, 4 k-points, bands at 1 k-point): 5.8 min on 32 vCPUs (AMD EPYC)."]}}